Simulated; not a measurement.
{"series": "A radical breaks one of a surface atom's bonds (the etchant: Cl; the surface: Si(100)-(2×1), with one Cl on each dimer atom; the site: 1; the bond: to *Si (a back bond); the atom's end groups: Cl; the atom's bonds to the solid: 3; the atom that the radical attacks: the reacting one)", "what_changes": "the strain, in %", "about": "These values are gathered from the members' own records, and the series may have further members that aren't given here. A pair of members is compared in the methods that have both. The methods disagree on it if two put it in opposite orders, each by more than any stated margin, and it's otherwise too close to tell if one is within that margin. Signs are counted likewise. A percentage is null where the mean size is within the margin. Agreement between methods doesn't show that they're right.", "quantities": [{"quantity": "the barrier from the lowest earlier minimum on the surface to the saddle, in eV"}, {"quantity": "the largest rise on the whole way from the reactants to the products, any desorption included, in eV"}, {"quantity": "the saddle's energy from the gas, in eV"}, {"quantity": "the adsorption energy, in eV", "methods_and_checks": [{"for": ["-2"], "about": "Plane-wave PAW DFT on slabs in the DFT code, with no zero-point terms. A learned potential proposed the structures, r²SCAN+rVV10 converged them, and any other method is a single point on those. For five abstractions of H from silanes and germane by H or Br atoms in the gas, whose measured activation energies are 0.03 to 0.22 eV, r²SCAN+rVV10 and HSE06-D3(BJ) gave no barrier, and CCSD(T) on r²SCAN+rVV10's paths was 67% too low, so all missed our mark. The highest step of one atom's removal didn't predict the measured activation energies of eight whole etches of Si and SiO₂, and missed our mark. Three of those, all by halogens or their atoms, had a stage for which no path to a stable product was found, and the other five were off by 0.8 eV on average (about 80%). RPBE has no dispersion term, so can put a state that dispersion binds, as it does a large adsorbed molecule, far too high. The methods' agreement is therefore also counted without it."}, {"for": ["0", "2"], "about": "Plane-wave PAW DFT on slabs in the DFT code, with no zero-point terms. A learned potential proposed the structures, r²SCAN+rVV10 converged them, and any other method is a single point on those. For five abstractions of H from silanes and germane by H or Br atoms in the gas, whose measured activation energies are 0.03 to 0.22 eV, r²SCAN+rVV10 and HSE06-D3(BJ) gave no barrier, and CCSD(T) on r²SCAN+rVV10's paths was 67% too low, so all missed our mark. The highest step of one atom's removal didn't predict the measured activation energies of eight whole etches of Si and SiO₂, and missed our mark. Three of those, all by halogens or their atoms, had a stage for which no path to a stable product was found, and the other five were off by 0.8 eV on average (about 80%). RPBE has no dispersion term, so can put a state that dispersion binds, as it does a large adsorbed molecule, far too high. The methods' agreement is therefore also counted without it. A value “on a cluster” is a hybrid's on the slab, corrected to the named method on a cluster that is cut from it, and so isn't independent of that hybrid's."}]}, {"quantity": "the reaction energy, in eV", "methods_and_checks": [{"for": ["-2"], "about": "Plane-wave PAW DFT on slabs in the DFT code, with no zero-point terms. A learned potential proposed the structures, r²SCAN+rVV10 converged them, and any other method is a single point on those. For five abstractions of H from silanes and germane by H or Br atoms in the gas, whose measured activation energies are 0.03 to 0.22 eV, r²SCAN+rVV10 and HSE06-D3(BJ) gave no barrier, and CCSD(T) on r²SCAN+rVV10's paths was 67% too low, so all missed our mark. The highest step of one atom's removal didn't predict the measured activation energies of eight whole etches of Si and SiO₂, and missed our mark. Three of those, all by halogens or their atoms, had a stage for which no path to a stable product was found, and the other five were off by 0.8 eV on average (about 80%). RPBE has no dispersion term, so can put a state that dispersion binds, as it does a large adsorbed molecule, far too high. The methods' agreement is therefore also counted without it."}, {"for": ["0", "2"], "about": "Plane-wave PAW DFT on slabs in the DFT code, with no zero-point terms. A learned potential proposed the structures, r²SCAN+rVV10 converged them, and any other method is a single point on those. For five abstractions of H from silanes and germane by H or Br atoms in the gas, whose measured activation energies are 0.03 to 0.22 eV, r²SCAN+rVV10 and HSE06-D3(BJ) gave no barrier, and CCSD(T) on r²SCAN+rVV10's paths was 67% too low, so all missed our mark. The highest step of one atom's removal didn't predict the measured activation energies of eight whole etches of Si and SiO₂, and missed our mark. Three of those, all by halogens or their atoms, had a stage for which no path to a stable product was found, and the other five were off by 0.8 eV on average (about 80%). RPBE has no dispersion term, so can put a state that dispersion binds, as it does a large adsorbed molecule, far too high. The methods' agreement is therefore also counted without it. A value “on a cluster” is a hybrid's on the slab, corrected to the named method on a cluster that is cut from it, and so isn't independent of that hybrid's."}], "agreement": {"margin": 0.03, "all methods but RPBE and CCSD(T) on a cluster and ωB97M-V on a cluster": {"on_each_pair's_order": {"agree": 2, "disagree": 0, "too_close_to_tell": 1}}, "all methods": {"on_each_pair's_order": {"agree": 2, "disagree": 0, "too_close_to_tell": 1}}, "HSE06-D3(BJ) against r²SCAN+rVV10": {"on_each_pair's_order": {"agree": 3, "disagree": 0}, "mean_difference": 0.0833, "mean_absolute_difference_as_percent_of_the_mean_size": 5.7}, "rev-vdW-DF2 against r²SCAN+rVV10": {"on_each_pair's_order": {"agree": 2, "disagree": 0, "too_close_to_tell": 1}, "mean_difference": -0.01, "mean_absolute_difference_as_percent_of_the_mean_size": 1.6}, "RPBE against r²SCAN+rVV10": {"on_each_pair's_order": {"agree": 3, "disagree": 0}, "mean_difference": 0.747, "mean_absolute_difference_as_percent_of_the_mean_size": 51.5}, "CCSD(T) on a cluster against r²SCAN+rVV10": {"on_each_pair's_order": {"agree": 1, "disagree": 0}, "mean_difference": 0.26, "mean_absolute_difference_as_percent_of_the_mean_size": 17.4}, "ωB97M-V on a cluster against r²SCAN+rVV10": {"on_each_pair's_order": {"agree": 1, "disagree": 0}, "mean_difference": 0.08, "mean_absolute_difference_as_percent_of_the_mean_size": 5.4}}}]}